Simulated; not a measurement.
{"formula": "Mg2CrTiN4", "space_group": "P2/m", "property": "electric field gradients and quadrupole couplings", "method": {"name": "r²SCAN", "program": "dft", "known_error": "In our tests on 74 crystals, none a known magnet or with a U, 83 quadrupole couplings lay typically 10% from the measured ones, but small ones can be far off, and in four salts with nearly degenerate d orbitals Fe's Mössbauer splittings were mostly 1.6 to 3 times too large."}, "notes": ["The gradients are for atoms at rest. Vzz is the tensor's principal value of largest size. A coupling is the size of eQVzz/h, for the isotope's tabulated quadrupole moment Q (Stone, IAEA, INDC(NDS)-0833, 2021). A site's number counts its element's sites in the structure's order.", "The gradients are those of the magnetic state, whose order, uneven filling of the orbitals or slight distortion can give a site a gradient or an asymmetry that the structure's symmetry forbids. Where it makes a site's atoms differ, the largest is given. An NQR line leaves out the hyperfine field of that order, which would split it.", "The remaining notes are on the crystal's structure and ground state.", "r²SCAN can give a metal moments that are too large, or that the real one lacks, and can choose the wrong order."], "caution": "Some of these results are doubtful; see the notes after them.", "structure": {"cell": {"a": 5.102, "b": 2.987, "c": 5.253, "beta": 108.97}, "sites": [["Mg", "1a", 0, 0, 0], ["Mg", "1e", 0.5, 0.5, 0], ["Cr", "1f", 0, 0.5, 0.5], ["Ti", "1g", 0.5, 0, 0.5], ["N", "2m", 0.2395, 0, 0.7267], ["N", "2n", 0.2547, 0.5, 0.2696]], "relaxed_in": "r²SCAN", "starting_structure": "a calculated one from the Alexandria database"}, "values": {"sites": {"Mg1": {"Vzz_1e21_V_per_m2": -0.11, "asymmetry": 0.27, "isotope": "25Mg", "quadrupole_coupling_size_MHz": 0.53, "highest_NQR_line_MHz": 0.157}, "Mg2": {"Vzz_1e21_V_per_m2": -0.24, "asymmetry": 0.25, "isotope": "25Mg", "quadrupole_coupling_size_MHz": 1.17, "highest_NQR_line_MHz": 0.348}, "Cr": {"Vzz_1e21_V_per_m2": 3.85, "asymmetry": 0.57, "isotope": "53Cr", "quadrupole_coupling_size_MHz": 13.9, "highest_NQR_line_MHz": 7.35}, "Ti": {"Vzz_1e21_V_per_m2": 1.48, "asymmetry": 0.58, "isotope": "49Ti", "quadrupole_coupling_size_MHz": 8.84, "highest_NQR_line_MHz": 1.83}, "N1": {"Vzz_1e21_V_per_m2": -1.14, "asymmetry": 0.46, "Vzz_axis": "at 45° to its shortest bond (to Ti)", "isotope": "14N", "quadrupole_coupling_size_MHz": 0.564, "highest_NQR_line_MHz": 0.488}, "N2": {"Vzz_1e21_V_per_m2": 1.44, "asymmetry": 0.56, "Vzz_axis": "at 14° to its shortest bond (to Cr)", "isotope": "14N", "quadrupole_coupling_size_MHz": 0.714, "highest_NQR_line_MHz": 0.635}}}, "ground_state": {"method": "r²SCAN", "program": "dft", "energy_above_hull_meV_per_atom": 24, "magnetic_order": "ferromagnetic", "kind_of_order_is_decided_in_this_method": false}, "notes_on_the_results": {"notes": ["By Löwdin's projections, N1's p orbital along the axis of Vzz holds 1.55 electrons, and the two across it 1.49 each on average; N2's p orbital along the axis of Vzz holds 1.48 electrons, and the two across it 1.53 each on average. These counts move charge from anions to cations, so they compare only between sites with like neighbours, and to about 0.03 electron. In our tests an imbalance of under 0.2 electron followed the gradient poorly.", "At Mg1, Mg2, Cr and Ti, a coarser mesh of k-points may change the gradient by up to a quarter, or by 0.04 × 10²¹ V/m² where it is small.", "The remaining notes are on the crystal's structure and ground state.", "The magnetic order is undecided, since the lowest states are too close to rank with confidence.", "Without a U, r²SCAN may turn an insulating nitride with moments into a metal: in our tests HSE06 opened a gap of over 0.3 eV in 12 of 40 such metals."]}, "run_times": {"this_property": ["r²SCAN single point with electric field gradients, 2 runs (8 atoms, spin-polarised): 45 s (2,376 k-points) and 82 s (5,096 k-points) on 16 vCPUs (AMD EPYC).", "r²SCAN single point (8 atoms, 1,152 k-points, spin-polarised): 28 s on 16 vCPUs (AMD EPYC).", "Together these used 41 vCPU-minutes."]}}